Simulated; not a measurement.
{"formula": "Mg2Al4Si5O18", "space_group": "Cccm", "property": "point defect", "of": {"defect": "O vacancy", "site": ["O", "16m", 0.0836, 0.0625, 0.1511]}, "method": {"name": "DD-RSH-CAM supercell at one k-point, with the atoms held where r²SCAN left them after a search in PBEsol, and corrected for its size", "program": "VASP 6.6.1, with our DFT code for the band gap and the permittivities, and pydefect 0.10.1 for the correction", "known_error": "Seven anion vacancies' levels were 0.2 eV from measured ones on average."}, "notes": ["Only the nearest neighbours are listed, so longer bonds may be left out.", "In our tests on nine oxides of Zn, Cd or main-group metals, DD-RSH-CAM's gap was always wider than the measured one, by 0.7 eV on average. So this gap may be too wide, and levels may lie nearer one edge or both than is given.", "The remaining notes are on the crystal's structure and ground state.", "The gap in r²SCAN is typically 20 to 30% too narrow, by our tests."], "caution": "Some of these results are doubtful; see the notes after them.", "values": {"host_band_gap_eV": 9.89, "stable_charges": [2, 0, -1], "transition_levels": [{"charges": "+2/0", "above_valence_band_eV": 5.45, "below_conduction_band_eV": 4.43}, {"charges": "0/-1", "above_valence_band_eV": 9.32, "below_conduction_band_eV": 0.57}]}, "structure": {"cell": {"a": 9.721, "b": 17.09, "c": 9.37}, "sites": [["Mg", "8h", 0, 0.1624, 0.25], ["Al", "8k", 0.25, 0.25, 0.25], ["Al", "8l", 0.1916, 0.0508, 0], ["Si", "4a", 0, 0, 0.25], ["Si", "8l", 0.0781, 0.3071, 0], ["Si", "8l", 0.2381, 0.6355, 0], ["O", "8l", 0.0797, 0.6648, 0], ["O", "8l", 0.1851, 0.3774, 0], ["O", "8l", 0.2499, 0.5435, 0], ["O", "16m", 0.0836, 0.0625, 0.1511], ["O", "16m", 0.1028, 0.2524, 0.1413], ["O", "16m", 0.189, 0.1737, 0.3584]], "relaxed_in": "r²SCAN", "starting_structure": "a calculated one from the Materials Project"}, "ground_state": {"method": "r²SCAN", "program": "our DFT code", "energy_above_hull_meV_per_atom": 0, "magnetic_order": "none"}, "notes_on_the_results": {"notes": ["Charges from +2 to −2 were calculated, in a supercell of 116 atoms whose images lie 9.7 Å apart. There, at one mean-value k-point, away from Γ, VASP relaxed 16 defect structures with PBEsol, and then, with r²SCAN, the best at each charge that the defect held. A relaxation stops, often at its first step in the second functional, once it is predicted to gain under 4 meV more in the first or 8 meV in the second, and that gain is counted. One that runs out of steps may have up to 50 meV left. The size correction (after Kumagai and Oba) uses a static permittivity of 4.4 to 5.0 by axis. Of three sites it is on the one that is lowest at a charge of +2, by 0.93 and 1.49 eV in PBEsol. Its other charges were started only there, and on another site its levels may differ. Of the six sites that O has, only three were calculated.", "VASP then ran DD-RSH-CAM on five of the defect's structures and on the perfect cell, with the atoms held. Those are the states that were stable in r²SCAN or might become so, and the hybrid hasn't tested any other charge. The valence-band top is the perfect cell's highest level, moved by r²SCAN's step from its k-point to the true top, and the gap of 9.9 eV is DD-RSH-CAM's by our DFT code. DD-RSH-CAM's share of exact exchange falls from 100% at short range to 43% at long range, which is the inverse of the crystal's electronic permittivity, and is half way between at 0.4 Å.", "As the Fermi level rises through the gap, the defect's charge goes from +2 to 0, then −1. (+2/0) lies 5.45 eV above the valence-band top and 4.43 eV below the conduction-band bottom. It takes more than one electron at once (negative U), and there the charge +1 lies 0.76 eV higher. (0/−1) lies 9.32 eV above the valence-band top and 0.57 eV below the conduction-band bottom.", "Counting from the valence-band top, the study from r²SCAN's energies, in HSE06's gap of 6.7 eV, has (+2/0) at 3.00 eV. That puts (+2/0) 3.73 eV below HSE06's conduction-band bottom.", "At a charge of +2, one Si atom nearby moves 1.1 Å away from the site, and then has 4 O at 1.60 to 1.76 Å. At a charge of 0, its nearest Si (at first 1.63 Å away) moves about 0.2 Å inwards, and its nearest Al (at first 1.77 Å away) moves about 0.2 Å inwards. At a charge of −1, with one unpaired electron and 54% of the atoms' spin on one Si, one Mg and one O, its nearest Si (at first 1.63 Å away) moves about 0.2 Å inwards, and its nearest Al (at first 1.77 Å away) moves about 0.35 Å inwards.", "At a charge of −1, DD-RSH-CAM leaves a force of 0.9 eV/Å, net of any in the perfect cell, on an atom, so that state might gain up to some tenths of an eV by relaxing.", "The remaining notes are on the crystal's structure and ground state.", "Learned potentials relaxed some other structures of this formula and put them higher, and DFT didn't calculate them, so one may still be lower."]}, "run_times": {"this_property": ["Our DFT code, r²SCAN DFPT permittivity and Born charges with their ground state (58 atoms, 16 k-points, further k-points of its own for the field's response): 41 s on 16 vCPUs (AMD EPYC).", "Our DFT code, RPA@r²SCAN dielectric matrix at one q-point with its ground state (58 atoms, 1 k-point, 3,247 empty bands, 100 eV screening cutoff): 3.2 min on 16 vCPUs (AMD EPYC).", "Our DFT code, DD-RSH-CAM single point (58 atoms, 8 k-points): 2.5 min on 32 vCPUs (AMD EPYC).", "Our DFT code, DD-RSH-CAM's screened stand-in single point with band energies (58 atoms, 8 k-points, bands at 1 k-point): 2.7 min on 32 vCPUs (AMD EPYC).", "Our DFT code, r²SCAN single point (58 atoms, 16 k-points): 33 s on 4 vCPUs (AMD EPYC).", "Our DFT code, HSE06 single point with band energies (58 atoms, 8 k-points, bands at 1 k-point): 2.2 min on 32 vCPUs (AMD EPYC).", "Our DFT code, r²SCAN single point with band energies (58 atoms, 3×3×3 k-mesh, bands at 4 k-points): 15 s on 16 vCPUs (AMD EPYC).", "Our DFT code, r²SCAN DFPT Γ-point phonons, permittivity and Born charges with their ground state (58 atoms, 16 k-points, further k-points of its own for the field's response): 4.8 min on 16 vCPUs (AMD EPYC).", "pydefect, finite-size charge corrections, 20 runs: 2 to 3 s each on 4 vCPUs, summing to 49 s.", "Its runs, timed or not, include those on the perfect crystal, and the semilocal search for the defect's structures."]}}